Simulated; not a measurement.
{"formula": "Mg2(SeO3)F2", "space_group": "Pnma", "property": "refractive index and optical absorption", "method": {"name": "r²SCAN by independent particles, moved to HSE06's gap, without excitons, local fields, phonons or spin–orbit coupling", "program": "dft", "known_error": "In our tests on 54 crystals with direct gaps over 1.2 eV, it missed the refractive index measured below the gap by 3% on average, while Abbe numbers were about a quarter too high, and absorption near the edge was often only half the measured."}, "notes": ["Local fields, which are strong in a molecule or a molecular ion, would lower the index most along its bonds, and can halve the birefringence.", "The onsets share the error of HSE06's gap. In our tests on 19 crystals other than halides to which it gave over 6 eV, HSE06 missed the measured gap, mostly an edge of absorption, by 0.65 eV on average, and was usually too narrow.", "Coordinates of k are in the reciprocal axes of the conventional cell.", "The remaining notes are on the crystal's structure and ground state.", "The gap in r²SCAN is typically 20 to 30% too narrow, by our tests."], "structure": {"cell": {"a": 7.157, "b": 10.107, "c": 5.193}, "sites": [["Mg", "8d", 0.0939, 0.0628, 0.247], ["Se", "4c", 0.3193, 0.25, 0.8478], ["O", "4c", 0.1631, 0.25, 0.1027], ["O", "8d", 0.0407, 0.621, 0.4273], ["F", "8d", 0.159, 0.5417, 0.9252]], "relaxed_in": "r²SCAN", "starting_structure": "a guess, made by putting other elements into another crystal's structure, and relaxing or resizing it with learned potentials"}, "values": {"refractive_index_at_long_wavelengths": 1.66, "electronic_permittivity": 2.77, "refractive_index_at_589_nm": 1.68, "refractive_index_at_589_nm_by_polarisation": {"along a": 1.71, "along b": 1.72, "along c": 1.62}, "birefringence_at_long_wavelengths": 0.096, "birefringence_at_589_nm": 0.102, "abbe_number": 52, "onset_of_direct_absorption_at_1_per_μm_eV": 6.88, "onset_above_band_gap_eV": 0.07, "onset_of_direct_absorption_at_10_per_μm_eV": 7.05, "direct_absorption_at_589_nm_per_μm": 0, "efficiency_of_an_ideal_solar_cell_0.5_μm_thick_by_direct_absorption_percent": 0.0}, "ground_state": {"method": "r²SCAN", "program": "dft", "energy_above_hull_meV_per_atom": 0, "magnetic_order": "none"}, "notes_on_the_results": {"notes": ["Every transition is moved up by 1.06 eV, which makes the least direct gap 6.87 eV, as in HSE06. The band gap in HSE06 is 6.81 eV, and without phonons nothing is absorbed between the two.", "The transition across r²SCAN's least direct gap, at a point near k = (0, 0, 0.29), is forbidden or nearly so: its Kane energy 2|p|²/m is under 0.01 eV. The first transition at that point whose mean Kane energy is 1 eV or more lies 0.89 eV higher.", "Some polarisation reaches 1 per μm at 6.87 eV, and at 7.08 eV all of them do, a spread of 0.22 eV. By axis, it is first reached at 7.08 eV along a, 6.87 eV along b and 6.88 eV along c.", "Up to 14 eV, the mean ε₂, smoothed, has peaks of 4.2 at 7.9 eV, 2.5 at 9.6 eV and 2.5 at 12.3 eV."]}, "run_times": {"this_property": ["HSE06 single point with band energies (32 atoms, 18 k-points, bands at 4 k-points): 2.7 min on 16 vCPUs (AMD EPYC).", "r²SCAN single point with independent-particle optics, 2 runs (32 atoms, 48 k-points): 45 s (1 k-point for the optics, 61 empty bands) and 18 min (91 empty bands) on 4 vCPUs (Intel Xeon).", "Together these used 2.0 vCPU-hours."]}}